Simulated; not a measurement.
{"formula": "Cr2MnC", "space_group": "Cmcm", "property": "magnetocrystalline anisotropy and orbital moments", "method": {"name": "r²SCAN with spin–orbit coupling, in the projected form, by second variation, summed by tetrahedra, without the spins' canting", "program": "dft", "known_error": "On 20 ferromagnetic metals in our tests, given their measured structures and orders, it had the measured easy direction for 16 and the anisotropy constant within a factor of two for 10, but another order can reverse its sign. r²SCAN has no unique form for spins that can tilt. On 60 random magnets with small cells, in the DFT code but with smearing, older PAW data and coarser k-meshes, the spin–orbit part in its multicollinear form, which we trust less, differed from the projected form's by a median of 21%, and had the other sign for 6."}, "notes": ["In the calculated order, spins are opposed in all of the Cr–Cr pairs at 2.39 Å and in none at 2.47 Å. The real crystal's pattern can be another.", "The anisotropy is for 0 K, and includes the dipolar energy. We haven't tested the orbital moments against measurements.", "The remaining notes are on the crystal's structure and ground state.", "r²SCAN puts the magnetic metals Cr, Fe and Co too low in energy beside many of their compounds, so one that has been made can seem unstable, most of all where that element is among its competing phases.", "r²SCAN can give a metal moments that are too large, or that the real one lacks, and can choose the wrong order."], "values": {"anisotropy_constant_MJ_per_m3": 0.093, "anisotropy_energy_meV_per_magnetic_atom": 0.0079, "easy_axis": "c", "hard_axis": "a", "direction_is_clear_of_the_k_point_error": true, "orbital_moments_μB": {"spins along c": {"Cr": -0.006, "Mn": 0.005}, "spins along b": {"Cr": -0.004, "Mn": 0.011}}}, "structure": {"cell": {"a": 2.85, "b": 8.666, "c": 6.606}, "sites": [["Cr", "8f", 0, 0.1503, 0.0631], ["Mn", "4c", 0, 0.4328, 0.25], ["C", "4c", 0, 0.7502, 0.25]], "relaxed_in": "r²SCAN", "starting_structure": "a calculated one from the Alexandria database"}, "ground_state": {"method": "r²SCAN", "program": "dft", "energy_above_hull_meV_per_atom": 92, "magnetic_order": "antiferromagnetic"}, "notes_on_the_results": {"notes": ["Spin–orbit coupling is added to the collinear state by second variation. In r²SCAN the spin moments within atomic spheres are Cr ±1.20, Mn ±2.96, C ±0.15 μB. The magnetic atoms are taken to be those of Cr and Mn.", "The easiest direction is c. Spins along b cost 0.0079 meV per magnetic atom more, and along a, the hardest, 0.0213. The barrier between the first two is K = 0.093 MJ/m³, to within about 0.006 from the k-points and how they are summed.", "In meV per magnetic atom, the energy along b less that along c is made of +0.0146 from spin–orbit coupling in second variation with smearing, +0.0006 from removing the smearing and −0.0072 from the dipolar fields between the atoms (without a sample's shape). Half the change in each element's spin–orbit energy is Cr −0.0181, Mn +0.0328, C −0.0002. That splits what two elements cause together equally between them, and would add up to the first part if second order were exact.", "Orbital moments are means over a site's atoms, projected on orthogonalised (Löwdin) atomic orbitals, in second variation, and positive where parallel to the atom's spin.", "The dipolar part is summed over the spin density of the run without spin–orbit coupling. It leaves out each atom's field on itself, taking an atom to be all the points that lie nearest to it. With touching spheres as the atoms, it would be −0.0068 meV per magnetic atom, in place of −0.0072.", "In its projected form, r²SCAN sees the spin density only along the direction that is being tested, so a tilt of the spins away from that direction has no exchange field. Symmetry lets the spins cant when they lie along some of these directions. The projected form leaves out the energy of that canting, which can exceed the whole anisotropy, and reverse its sign.", "The finest k-mesh has 2,592 points. The directions' energies are summed on it by tetrahedra, which have no smearing but converge more slowly with the k-mesh. The density, the spin and orbital moments and the elements' shares have a Gaussian smearing of 0.1 eV. The PAW data and the cutoff, of 528 eV, are the defaults of the DFT code."]}, "run_times": {"this_property": ["r²SCAN single point (16 atoms, 324 k-points, spin-polarised): 34 s on 8 vCPUs (Intel Xeon).", "NumPy and SciPy, dipolar sum over the spin density: 6 s on 8 vCPUs (Intel Xeon).", "r²SCAN single point with force-theorem magnetic anisotropy, continued from the converged state (16 atoms, 324 k-points, 2,592-point k-mesh for the non-self-consistent bands, spin-polarised): 4.8 min on 8 vCPUs (Intel Xeon).", "Together these used 43 vCPU-minutes."]}}